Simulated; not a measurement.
{"formula": "K3La2ThS6", "space_group": "C2/m", "property": "Bader charges", "method": {"name": "r²SCAN+rVV10, with Bader's analysis of the density", "program": "our DFT code", "known_error": "In our tests on over 100 crystals, our DFT code's and VASP's mean charges of an element differed by 0.01 e in the median, and by about 0.3 e at most, in perchlorates, where our DFT code's match a calculation with all the electrons."}, "notes": ["A Bader charge is not an oxidation state: in a salt it's usually smaller, and in an alloy it also counts how the atoms share the space.", "Our own script averages the atoms' charges, and gives any maximum of the density on a bond between two like atoms of a non-metal or metalloid to those atoms.", "Electrons between the atoms, as in an electride, count as an atom's unless the density has a maximum there.", "The values leave out spin–orbit coupling."], "structure": {"cell": {"a": 18.947, "b": 4.204, "c": 8.762, "beta": 106.28}, "sites": [["K", "2a", 0, 0, 0], ["K", "4i", 0.3311, 0, 0.6661], ["La", "4i", 0.3331, 0, 0.1638], ["Th", "2c", 0, 0, 0.5], ["S", "4i", 0.1544, 0, 0.5961], ["S", "4i", 0.1738, 0, 0.0662], ["S", "4i", 0.4951, 0, 0.2779]], "relaxed_in": "r²SCAN+rVV10", "starting_structure": "a calculated one from the Alexandria database"}, "values": {"mean_charges_e": {"K": 0.8, "La": 1.84, "Th": 2.24, "S": -1.39}, "mean_basin_volumes_Å3": {"K": 21.0, "La": 21.9, "Th": 22.2, "S": 34.3}}, "ground_state": {"method": "r²SCAN+rVV10", "program": "our DFT code", "energy_above_hull_meV_per_atom": 30, "magnetic_order": "none"}, "notes_on_the_results": {"notes": ["The remaining notes are on the crystal's structure and ground state.", "The ground state's Fermi level lies about 0.4 eV above a gap of about 2.8 eV, with 1 electron between them for every 12 atoms."]}, "run_times": {"this_property": ["Our DFT code, r²SCAN+rVV10 single point with Bader charges (12 atoms, 288 k-points): 53 s on 16 vCPUs (Intel Xeon)."]}}